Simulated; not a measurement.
{"formula": "Na3Sr(O2)4", "space_group": "Fmmm", "property": "magnetic ordering temperature, exchange couplings and magnons", "method": {"name": "r²SCAN linear response, with a classical Monte Carlo", "program": "The DFT code and UppASD 6.0.2", "known_error": "Our tests had too few crystals with such spins to give its error, but a weak ferromagnet's temperature can be over ten times too high."}, "notes": ["These values belong to the calculated collinear order, which may well not be the real one, and another order would have others.", "The spins are turned slightly, with all the electrons free to relax, and the energy is mapped on E = −Σ J e·e over pairs of unit vectors, so a positive J favours parallel spins.", "The response is on a k-mesh of 600 points, with 132 empty bands and a smearing of 0.1 eV.", "The Curie–Weiss temperature is much rougher than an ordering temperature, and can have the wrong sign where couplings compete.", "An element's sites are numbered as they come in the structure.", "The remaining notes are on the crystal's structure and ground state.", "r²SCAN can give a metal moments that are too large, or that the real one lacks, and can choose the wrong order."], "caution": "Some of these results are doubtful; see the notes after them.", "values": {"curie_temperature_K": null}, "structure": {"cell": {"a": 7.977, "b": 8.421, "c": 9.552}, "sites": [["Na", "4a", 0, 0, 0], ["Na", "8f", 0.25, 0.25, 0.25], ["Sr", "4b", 0, 0, 0.5], ["O", "16m", 0, 0.081, 0.2454], ["O", "16o", 0.2401, 0.1687, 0]], "relaxed_in": "r²SCAN", "starting_structure": "a calculated one from the Alexandria database"}, "ground_state": {"method": "r²SCAN", "program": "dft", "energy_above_hull_meV_per_atom": 46, "magnetic_order": "ferromagnetic"}, "notes_on_the_results": {"notes": ["None of the figures below is given as a value, since its spins lie on molecules or small clusters, whose atoms turn together, and the model takes each atom for a spin of its own.", "An oxide or a halide without a gap is often a false metal, whose couplings can be far from the real crystal's.", "In this calculation it is a metal. Its spins are O1 0.40 and O2 0.34 μB, with what they induce around them.", "The chief couplings in meV, each with the first atom's number of such neighbours: O1–O1 +146.1 (1 at 1.36 Å), +2.0 (1 at 2.85 Å); O2–O2 +97.5 (1 at 1.38 Å), +5.4 (1 at 2.84 Å); O1–O2 +5.3 (2 at 3.12 Å), +3.4 (2 at 3.28 Å), +1.5 (2 at 3.77 Å).", "All of one atom's couplings add up to: O1 +170, O2 +140 meV. The model fades them out between 7 and 14 Å, and each sum is of the faded ones, though the chief couplings are given whole.", "In the model this order is stable against every small turn, so no spiral, canting or other order lies lower.", "In a classical Monte Carlo (UppASD) it orders at 216 K, against 617 K in mean field. Moments this small change their size as they turn, which the model leaves out, so the temperatures may be wrong by a factor of two or more. The Curie–Weiss temperature is +609 K.", "Magnons, by UppASD's linear spin-wave theory without anisotropy: their band is 1580 meV wide, and the stiffness D of ħω = Dq² is 389 meV Å², the geometric mean of three principal values that run from 260 to 490. That is an exchange stiffness A of 2.9 pJ/m. The higher magnons would be broadened by the electrons' spin flips. The model holds these small moments at a fixed size, so its magnons may be far off.", "The remaining notes are on the crystal's structure and ground state.", "The crystal's O₂ or O₃ groups have unpaired electrons, which r²SCAN spreads into a band. The superoxides of K, Rb and Cs are really insulators (Kováčik et al., 2012, arXiv:1206.1423), and this crystal may well be one too."]}, "run_times": {"this_property": ["r²SCAN single point (12 atoms, 5×5×5 k-mesh, spin-polarised, light settings): 15 s on 4 vCPUs (Intel Xeon).", "r²SCAN single point with exchange couplings (12 atoms, 600 k-points, spin-polarised): 53 min on 16 vCPUs (Intel Xeon).", "UppASD, classical Heisenberg Monte Carlo temperature scan with the model's ground state and spin waves (8 spins and 2,300 couplings per cell, supercells of some thousands of spins): 19 s on 16 vCPUs (AMD EPYC).", "Together these used 14 vCPU-hours."]}}